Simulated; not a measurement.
{"formula": "KCaMnCl6", "space_group": "C2/c", "property": "refractive index and optical absorption", "method": {"name": "r²SCAN+U+rVV10 by independent particles, moved to HSE06's gap, without excitons, local fields, phonons or spin–orbit coupling", "program": "dft", "known_error": "We have no test on magnets, and in our tests on 54 other crystals with direct gaps over 1.2 eV, it missed the refractive index measured below the gap by 3% on average."}, "notes": ["The onsets share the error of HSE06's gap. In our tests on 44 magnetic insulators of 3d metals, HSE06 missed the measured gap, mostly an edge of absorption, by 0.7 eV on average, and was usually too wide.", "Coordinates of k are in the reciprocal axes of the conventional cell.", "The remaining notes are on the crystal's structure and ground state.", "In our tests on five chlorides and bromides, the gap in r²SCAN with a U was up to 1.5 eV too narrow.", "r²SCAN+U+rVV10 can choose the wrong magnetic order, or give one to a crystal that really has none."], "caution": "Some of these results are doubtful; see the notes after them.", "values": {"refractive_index_at_long_wavelengths": 1.75, "electronic_permittivity": 3.05, "refractive_index_at_589_nm": 1.81, "refractive_index_at_589_nm_by_polarisation": {"at 36° from a": 1.64, "at 39° from c": 1.86, "along b": 1.91}, "birefringence_at_long_wavelengths": 0.161, "birefringence_at_589_nm": 0.27, "abbe_number": null, "onset_of_direct_absorption_at_1_per_μm_eV": 1.89, "onset_above_band_gap_eV": 0.08, "onset_of_direct_absorption_at_10_per_μm_eV": 3.29, "direct_absorption_at_589_nm_per_μm": 0, "efficiency_of_an_ideal_solar_cell_0.5_μm_thick_by_direct_absorption_percent": 12.8}, "structure": {"cell": {"a": 6.948, "b": 11.243, "c": 12.984, "beta": 92.86}, "sites": [["K", "4a", 0, 0, 0], ["Ca", "4e", 0, 0.3204, 0.25], ["Mn", "4e", 0, 0.6653, 0.25], ["Cl", "8f", 0.1308, 0.4824, 0.8575], ["Cl", "8f", 0.1603, 0.1919, 0.8527], ["Cl", "8f", 0.2113, 0.1733, 0.3673]], "relaxed_in": "r²SCAN+U+rVV10 (U = 1.7 eV on Mn)", "starting_structure": "a calculated one from the Alexandria database"}, "ground_state": {"method": "r²SCAN+U+rVV10", "program": "dft", "energy_above_hull_meV_per_atom": 53, "magnetic_order": "ferromagnetic", "kind_of_order_is_decided_in_this_method": false}, "notes_on_the_results": {"notes": ["Every transition is moved up by 1.12 eV, which makes the least direct gap 1.87 eV, as in HSE06. The band gap in HSE06 is 1.81 eV, and without phonons nothing is absorbed between the two.", "The transition across r²SCAN+U+rVV10's least direct gap, at a point near k = (0, 0.62, 0), is forbidden or nearly so: its Kane energy 2|p|²/m is under 0.01 eV. The first transition at that point whose mean Kane energy is 1 eV or more lies 2.90 eV higher.", "Some polarisation reaches 1 per μm at 1.88 eV, and each has done so by 2.48 eV. But they don't all reach it at once until 5.28 eV.", "Up to 9 eV, the mean ε₂, smoothed by 0.1 eV, has 5 peaks, of which the lowest in energy and the most prominent are 1.1 at 3.5 eV, 3.5 at 4.9 eV, 1.9 at 6.3 eV and 1.6 at 7.9 eV.", "The mean index doesn't rise from 656 nm to 486, where it is 1.88 and 1.85, so it has no Abbe number.", "Sunlight (AM1.5G) offers 19.5 mA/cm² above the band gap of 1.81 eV, of which a film 500 nm thick on a mirror, with no reflection at its front, absorbs 9.3 by direct transitions. With only the radiative loss of a perfect absorber with that gap, a film's efficiency would be 12.8%. That is as uncertain as the absorption near the edge.", "The shift exceeds the gap that it corrects, so the strength of the absorption near the edge is uncertain. Where that absorption is strong, the index is uncertain too, even at long wavelengths. In a magnet one shift for all transitions is crude, and those within an ion's own shell, which colour many such crystals, are missing.", "The remaining notes are on the crystal's structure and ground state.", "The crystal's relaxation began in space group P-31c with 18 atoms in the primitive cell, and didn't keep that symmetry.", "The magnetic order is undecided, since the lowest states are too close to rank with confidence.", "The gap depends on the order: in r²SCAN+U+rVV10 and on the same k-points, another state, with opposed spins and no net moment, has a gap that is 0.07 eV wider."]}, "run_times": {"this_property": ["HSE06 single point with band energies (18 atoms, 18 k-points, bands at 6 k-points, spin-polarised): 73 s on 16 vCPUs (Intel Xeon).", "r²SCAN+U+rVV10 single point with independent-particle optics (18 atoms, 96 k-points, 48-point k-mesh for the optics, 190 bands, k·p interpolation between the k-points, spin-polarised): 1.9 min on 16 vCPUs (Intel Xeon).", "r²SCAN+U+rVV10 single point with independent-particle optics (18 atoms, 96 k-points, 1 k-point for the optics, 48 empty bands, spin-polarised): 1.8 min on 16 vCPUs (Intel Xeon).", "Together these used 79 vCPU-minutes."]}}